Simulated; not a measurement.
{"formula": "MgSc2Zr3N6", "space_group": "C2/m", "property": "relaxed structure and formation energy", "method": {"name": "r²SCAN", "program": "dft", "known_error": "On compounds other than oxides and halides in our tests, it missed measured formation enthalpies by 0.06 eV per atom and volumes by 1.6% on average. Its competing phases and elements may have used any of our builds. Put on one zero, their energies agreed within 0.13 meV per atom in nine of ten, but about one magnetic run in fifty ended in another state."}, "notes": ["A learned potential took the relaxation's first steps, and DFT finished it. No distortion of lower symmetry was looked for, except any that an order of spins or orbitals brings, so the crystal may be unstable against one.", "The hull is built from a list of measured and predicted phases of these elements, in the same method. Most of those were relaxed by a learned potential and then loosely by DFT, which in a few left the potential's cell as it was.", "In our tests the cohesive energies of 22 transition metals missed by 0.4 eV per atom on average, and a compound carries its elements' errors in proportion.", "The states at the Fermi level are averaged over about 0.1 eV.", "A label such as Zr1 counts that element's sites, in the structure's order.", "Our list of phases has no other structure of this formula, so none was compared."], "structure": {"cell": {"a": 13.958, "b": 3.205, "c": 6.395, "beta": 103.09}, "sites": [["Mg", "2a", 0, 0, 0], ["Sc", "4i", 0.3345, 0, 0.6686], ["Zr", "2c", 0, 0, 0.5], ["Zr", "4i", 0.3353, 0, 0.166], ["N", "4i", 0.1673, 0, 0.0824], ["N", "4i", 0.1663, 0, 0.584], ["N", "4i", 0.4996, 0, 0.253]], "relaxed_in": "r²SCAN", "before_relaxation": {"source": "a calculated one from the Alexandria database", "space_group": "C2/m", "cell": {"a": 14.039, "b": 3.225, "c": 6.435, "beta": 103.17}, "sites": [["Mg", "2a", 0, 0, 0], ["Sc", "4i", 0.3343, 0, 0.6686], ["Zr", "2c", 0, 0, 0.5], ["Zr", "4i", 0.3351, 0, 0.1657], ["N", "4i", 0.1673, 0, 0.0839], ["N", "4i", 0.1666, 0, 0.5829], ["N", "4i", 0.5, 0, 0.2524]]}}, "values": {"formation_energy_eV_per_atom": -1.927, "energy_above_hull_meV_per_atom": 19, "cohesive_energy_eV_per_atom": 6.56, "band_gap_eV": 0.0, "states_at_fermi_level_per_eV_per_atom": 0.2, "unenhanced_sommerfeld_coefficient_mJ_per_K2_per_mol_of_atoms": 0.47, "density_g_per_cm3": 5.62, "volume_Å3_per_atom": 11.61, "magnetic_order": "none", "dimensions_of_bonding": 3, "is_polar": false, "nearest_neighbours_Å": {"Zr–N": 2.23, "Sc–N": 2.26, "Mg–N": 2.27}, "neighbours": {"Mg": "6 N (2 at 2.27 and 4 at 2.28 Å) [MgN₆ octahedron]", "Sc": "6 N (3 at 2.26, 2 at 2.27 and 1 at 2.29 Å), 6 Zr at 3.18 to 3.23 Å, 2 Mg at 3.19 Å and 4 Sc (2 at 3.21 and 2 at 3.24 Å) [ScN₆ octahedron]", "Zr1 and Zr2": "6 N at 2.23 to 2.28 Å, 6 Zr at 3.19 to 3.23 Å, 4 Sc at 3.18 to 3.23 Å and 2 Mg at 3.18 to 3.20 Å [ZrN₆ octahedron]", "N1": "3 Zr (2 at 2.25 and 1 at 2.28 Å), 2 Sc at 2.26 Å and 1 Mg at 2.27 Å", "N2": "3 Zr (1 at 2.26 and 2 at 2.27 Å) and 3 Sc (2 at 2.27 and 1 at 2.29 Å)", "N3": "3 Zr (1 at 2.23 and 2 at 2.25 Å), 1 Sc at 2.26 Å and 2 Mg at 2.28 Å"}, "shortest_distances_of_other_pairs_Å": {"Mg–Mg": 3.21}, "lowest_mixture_of_other_formulas": [{"formula": "MgZr3N4", "space_group": "Pm-3m", "share_of_atoms": 0.444, "formation_energy_eV_per_atom": -1.813, "structure_is_from": "our own calculations"}, {"formula": "Sc3ZrN4", "space_group": "Cmmm", "share_of_atoms": 0.444, "formation_energy_eV_per_atom": -2.163, "structure_is_from": "Alexandria"}, {"formula": "MgZrN2", "space_group": "I4_1/amd", "share_of_atoms": 0.111, "formation_energy_eV_per_atom": -1.609, "structure_is_from": "the Materials Project"}], "energy_above_that_mixture_meV_per_atom": 19}, "notes_on_the_results": {"notes": ["Through its 6 N, Mg shares edges with 2 Mg, 4 Sc and 6 Zr, and corners with 6 Zr. Through its 6 N, Sc shares edges with 2 Mg, 4 Sc and 6 Zr, and corners with 6 Zr. Through its 6 N, Zr1 shares edges with 2 Mg, 4 Sc and 6 Zr, and corners with 4 Mg and 2 Sc. Through its 6 N, Zr2 shares edges with 2 Mg, 4 Sc and 6 Zr, and corners with 1 Mg and 5 Sc.", "The formation energy is relative to hcp Mg, hcp Sc (ferromagnetic in r²SCAN, unlike the real metal; the moments lower that metal by about 40 meV per Sc atom), ω-Zr (lower in r²SCAN than its usual form) and N₂ molecules.", "No lower state came from starting with parallel spins."]}, "run_times": {"relaxation_and_ground_state": ["The learned potential PET-MAD, first guess at the structure, which DFT may not use (12 atoms): 12 s on 4 vCPUs (AMD EPYC).", "r²SCAN single point, 2 runs (12 atoms): 12 s (270 k-points, light settings) and 14 s (80 k-points, spin-polarised) on 4 vCPUs (AMD EPYC).", "r²SCAN single point, 3 runs (12 atoms): from 7 s to 12 s (both of those: 270 k-points, spin-polarised, light settings) on 16 vCPUs (AMD EPYC), summing to 30 s.", "r²SCAN relaxation, 2 runs (12 atoms): 10 s (288 k-points, 5 steps) and 17 s (648 k-points, 4 steps) on 16 vCPUs (AMD EPYC).", "r²SCAN single point with band energies (12 atoms, 288 k-points, bands at 404 k-points): 11 s on 16 vCPUs (AMD EPYC).", "Together these used 21 vCPU-minutes."]}}